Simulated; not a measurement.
{"formula": "LiAgCuBr4", "space_group": "Imma", "property": "refractive index and optical absorption", "method": {"name": "r²SCAN+rVV10 by independent particles, moved to HSE06's gap, without excitons, local fields, phonons or spin–orbit coupling", "program": "dft", "known_error": "We have no test on magnets, and in our tests on 54 other crystals with direct gaps over 1.2 eV, it missed the refractive index measured below the gap by 3% on average."}, "notes": ["The onsets share the error of HSE06's gap. In our tests on 44 magnetic insulators of 3d metals, HSE06 missed the measured gap, mostly an edge of absorption, by 0.7 eV on average, and was usually too wide.", "The remaining notes are on the crystal's structure and ground state.", "r²SCAN binds monovalent Cu in halides too weakly against divalent Cu and the metal, by 0.3 to 0.5 eV for each Cu atom in our tests against measurement. So it makes the real CuCl, CuBr and CuI unstable, and halides with less Cu too stable.", "Without a U, the gap in r²SCAN+rVV10 of a compound with moments on an open d shell can be several times too narrow.", "r²SCAN+rVV10 can choose the wrong magnetic order, or give one to a crystal that really has none."], "caution": "Some of these results are doubtful; see the notes after them.", "values": {"refractive_index_at_long_wavelengths": 2.4, "electronic_permittivity": 5.77, "refractive_index_at_589_nm": 1.65, "refractive_index_at_589_nm_by_polarisation": {"along a": 1.61, "along b": 2.39, "along c": 1.18}, "birefringence_at_long_wavelengths": 0.071, "birefringence_at_589_nm": 1.209, "abbe_number": null, "onset_of_direct_absorption_at_1_per_μm_eV": 1.62, "onset_above_band_gap_eV": 0.39, "onset_of_direct_absorption_at_10_per_μm_eV": 1.76, "direct_absorption_at_589_nm_per_μm": 37, "efficiency_of_an_ideal_solar_cell_0.5_μm_thick_by_direct_absorption_percent": 21.9}, "structure": {"cell": {"a": 8.306, "b": 8.268, "c": 9.802}, "sites": [["Li", "4c", 0.25, 0.25, 0.25], ["Ag", "4e", 0, 0.25, 0.6319], ["Cu", "4a", 0, 0, 0], ["Br", "8h", 0, 0.0338, 0.2438], ["Br", "8i", 0.2139, 0.25, 0.986]], "relaxed_in": "r²SCAN+rVV10", "starting_structure": "a calculated one from the Alexandria database"}, "ground_state": {"method": "r²SCAN+rVV10", "program": "dft", "energy_above_hull_meV_per_atom": 51, "magnetic_order": "antiferromagnetic"}, "notes_on_the_results": {"notes": ["Every transition is moved up by 1.26 eV, which makes the least direct gap 1.49 eV, as in HSE06. The band gap in HSE06 is 1.23 eV, and without phonons nothing is absorbed between the two.", "The transition across r²SCAN+rVV10's least direct gap is forbidden or nearly so: its Kane energy 2|p|²/m is under 0.01 eV. No transition at that point up to 3.0 eV higher has a mean Kane energy of 1 eV.", "Some polarisation reaches 1 per μm at 1.57 eV, and at 1.67 eV all of them do, a spread of 0.11 eV. By axis, it is first reached at 1.67 eV along a, 1.57 eV along b and 1.62 eV along c.", "Up to 8 eV, the mean ε₂, smoothed by 0.1 eV, has peaks of 9.7 at 2.0 eV, 1.4 at 3.8 eV and 2.4 at 6.4 eV.", "Light of 589 nm lies above the direct gap, so the index there is the real part of a complex one, which we haven't tested and which can change fast with the wavelength. The mean index doesn't rise from 656 nm to 486, where it is 3.49 and 1.67, so it has no Abbe number.", "Sunlight (AM1.5G) offers 38.7 mA/cm² above the band gap of 1.23 eV, of which a film 500 nm thick on a mirror, with no reflection at its front, absorbs 25.8 by direct transitions. With only the radiative loss of a perfect absorber with that gap, a film's efficiency would be 21.9%. That is as uncertain as the absorption near the edge.", "The shift exceeds the gap that it corrects, so the strength of the absorption near the edge is uncertain. Where that absorption is strong, the index is uncertain too, even at long wavelengths. In a magnet one shift for all transitions is crude, and those within an ion's own shell, which colour many such crystals, are missing."]}, "run_times": {"this_property": ["HSE06 single point with band energies (28 atoms, 3×3×3 k-mesh, bands at 10 k-points, spin-polarised): 1.8 min on 32 vCPUs (Intel Xeon).", "r²SCAN+rVV10 single point with independent-particle optics (28 atoms, 144 k-points, 36-point k-mesh for the optics, 261 bands, k·p interpolation between the k-points, spin-polarised): 5.6 min on 16 vCPUs (Intel Xeon).", "r²SCAN+rVV10 single point with independent-particle optics (28 atoms, 144 k-points, 1 k-point for the optics, 35 empty bands, spin-polarised): 2.3 min on 16 vCPUs (Intel Xeon).", "Together these used 3.1 vCPU-hours."]}}